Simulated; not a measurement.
{"formula": "NaSi", "space_group": "C2/c", "property": "dielectric response", "method": {"name": "r²SCAN perturbation theory, at 0 K", "program": "dft", "known_error": "In our tests against measurements, in r²SCAN, electronic permittivities of main-group and closed-shell compounds were typically 4% too high (65 crystals), and static ones under 20 were 4% off (85, mostly measured at room temperature)."}, "notes": ["In our tests on crystals that have gaps under 1.5 eV and no Pb or Bi, the electronic permittivity was up to 40% off.", "The indices and the reflectance, at normal incidence, hold well below the gap and above the vibrations, and the polarisability is by Clausius and Mossotti's relation. A single permittivity is a mean over directions, and the single index and the reflectance follow from the mean electronic permittivity. The principal indices are listed lowest first, and the birefringence is their spread.", "Tensors have x along a and y in the plane of a and b, and a Born tensor is that of the atom at its site's listed position, with a row for each direction of the field. An element's sites are numbered in the structure's order.", "The listed frequencies are harmonic, at Γ and transverse, with each degenerate set given once. Stability away from Γ wasn't calculated.", "The remaining notes are on the crystal's structure and ground state.", "The gap in r²SCAN is typically 20 to 30% too narrow, by our tests."], "caution": "Some of these results are doubtful; see the notes after them.", "values": {"static_permittivity": 14.3, "electronic_permittivity": 7.7, "ionic_permittivity": 6.62, "refractive_index": 2.77, "principal_refractive_indices": [2.738, 2.744, 2.839], "birefringence": 0.101, "reflectance_below_the_gap": 0.221, "electronic_polarisability_Å3_per_formula_unit": 7.81, "static_permittivity_tensor": [[13.9, 0, -0.9], [0, 16.2, 0], [-0.9, 0, 12.8]], "electronic_permittivity_tensor": [[7.76, 0, -0.28], [0, 7.53, 0], [-0.28, 0, 7.79]], "born_charges_e": [{"site": "Na1", "mean": 1.16, "tensor": [[1.34, 0.28, -0.06], [0.38, 1.05, -0.01], [-0.16, 0.03, 1.1]]}, {"site": "Na2", "mean": 1.22, "tensor": [[1.01, 0.19, 0.05], [0.23, 1.4, -0.17], [0.12, 0.01, 1.26]]}, {"site": "Si1", "mean": -1.2, "tensor": [[-1.34, -0.53, 0.42], [-0.45, -1.21, 0.24], [0.44, 0.34, -1.05]]}, {"site": "Si2", "mean": -1.19, "tensor": [[-1.0, 0.37, -0.41], [0.35, -1.24, 0.52], [-0.4, 0.62, -1.31]]}], "infrared_active_frequencies_cm-1": [79, 80, 92, 98, 112, 115, 125, 136, 150, 151, 160, 171, 188, 194, 205, 291, 318, 357, 376, 398, 504], "permittivity_that_each_adds": [1.28, 0.4, 0.11, 0.35, 0.34, 0.31, 1.13, 0.55, 0.02, 0.02, 0.27, 0.35, 0.63, 0.25, 0.52, 0.0, 0.01, 0.02, 0.03, 0.02, 0.0], "other_optical_frequencies_cm-1": [59, 72, 76, 77, 87, 99, 104, 111, 116, 128, 138, 152, 158, 159, 170, 175, 210, 214, 296, 325, 357, 379, 402, 504], "highest_polar_longitudinal_frequency_cm-1": 504}, "structure": {"cell": {"a": 12.094, "b": 6.429, "c": 11.061, "beta": 118.25}, "sites": [["Na", "8f", 0.1455, 0.1643, 0.1439], ["Na", "8f", 0.1348, 0.4093, 0.4563], ["Si", "8f", 0.0644, 0.3027, 0.6912], ["Si", "8f", 0.0951, 0.0444, 0.8583]], "relaxed_in": "r²SCAN", "starting_structure": "a calculated one from the Materials Project"}, "measured": ["The measured highest Raman-active phonon that isn't an LO mode is 480 cm⁻¹, at room temperature, by Raman spectroscopy, on a powder (Quesada Cabrera et al., Journal of Solid State Chemistry, 2009).", "A measured frequency includes anharmonicity, which a harmonic one leaves out, and a mode that the measurement doesn't see can lie higher."], "ground_state": {"method": "r²SCAN", "program": "dft", "energy_above_hull_meV_per_atom": 0, "magnetic_order": "none"}, "notes_on_the_results": {"notes": ["The k-mesh may be coarse for the vibrations. It wasn't refined further, since a small error in their forces would change the static permittivity by under 4%.", "Of the 6.62 that the ions add to the mean permittivity, 1.28 comes from the vibration at 79 cm⁻¹ (kinetic energy 64% Na and 36% Si), 1.13 from that at 125 cm⁻¹ (71% Na and 29% Si) and 0.63 from that at 188 cm⁻¹ (65% Na and 35% Si). The polar vibrations' mean frequency, weighted by what each adds and taken over inverse squares, is 112 cm⁻¹.", "The lowest optical vibration's kinetic energy is 72% Na and 28% Si, and the highest one's 99% Si.", "The structure's symmetry forbids piezoelectricity.", "The remaining notes are on the crystal's structure and ground state.", "The crystal's relaxation moved far from the starting structure."]}, "run_times": {"this_property": ["r²SCAN DFPT Γ-point phonons, permittivity and Born charges with their ground state (16 atoms, 48 k-points, further k-points of its own for the field's response): 1.8 min on 16 vCPUs (Intel Xeon)."]}}